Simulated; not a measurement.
{"formula": "SrSnTeO6", "space_group": "P312", "property": "point defect", "of": {"defect": "Sb on Te's site"}, "method": {"name": "r²SCAN supercell at one k-point, searched from several starting structures in PBEsol, corrected for its size, and set against HSE06's band edges", "program": "VASP 6.6.1, with our DFT code for the band edges and the permittivity, and pydefect 0.10.1 for the correction", "known_error": "Twenty-four acceptors' levels were 0.26 eV from measured ones on average, and mostly too deep, and localised holes were up to 0.8 eV too deep; formation energies were 0.5 eV off for Schottky and Frenkel pairs, nearly all in halides, and a like calculation of neutral oxygen vacancies was 0.8 eV off."}, "notes": ["Charges from +1 to −1 were calculated, in a supercell of 72 atoms whose images lie 10.6 Å apart. There, at one mean-value k-point, away from Γ, VASP relaxed ten defect structures with PBEsol, and then, with r²SCAN, the best at each charge that the defect held. A relaxation stops, often at its first step in the second functional, once it is predicted to gain under 4 meV more in the first or 8 meV in the second, and that gain is counted. One that runs out of steps may have up to 50 meV left. The size correction (after Kumagai and Oba) uses a static permittivity of 7.1 to 9.5 by axis.", "The remaining notes are on the crystal's structure and ground state.", "The gap in r²SCAN is typically 20 to 30% too narrow, by our tests."], "caution": "Some of these results are doubtful; see the notes after them.", "values": {"host_band_gap_eV": 4.59, "stable_charges": [0, -1], "further_charges_may_be_stable": true, "transition_levels": [{"charges": "0/-1", "above_valence_band_eV": 1.76, "below_conduction_band_eV": 2.84, "kind": "hole localised at the defect"}], "formation_energy_with_fermi_level_at_valence_band_top_eV": {"0": 1.77, "-1": 3.53}, "formation_energy_with_fermi_level_in_mid_gap_eV": 1.23, "growth_for_these_energies": {"favours_the_defect": "most", "chemical_potentials_from_elements_at_0_K_eV": {"Sb": -3.13, "Te": -1.77}, "in_equilibrium_with": ["O₂ gas at 1000 K and 1 bar", "solid SnO₂ from the Materials Project", "solid Sr₂Sb₂O₇ from the Materials Project"]}, "unpaired_electrons": {"0": 1, "-1": 0}, "capture_of_a_carrier": {"charge_before": 0, "captures": "electron", "zero_phonon_line_eV": 2.84, "relaxation_energy_eV": 1.25, "mean_phonon_energy_meV": 50, "huang_rhys_factor": 24.7, "classical_barrier_to_nonradiative_capture_eV": 0.51, "emission_peak_if_radiative_eV": 1.59, "emission_width_at_300_K_eV": 0.68}}, "structure": {"cell": {"a": 5.319, "c": 5.368}, "sites": [["Sr", "1a", 0, 0, 0], ["Sn", "1d", "1/3", "2/3", 0.5], ["Te", "1f", "2/3", "1/3", 0.5], ["O", "6l", 0.3847, 0.0186, 0.705]], "relaxed_in": "r²SCAN", "starting_structure": "a calculated one, made by putting other elements into a structure from the Materials Project or the Crystallography Open Database and relaxing it with the learned potential PET-OMat"}, "ground_state": {"method": "r²SCAN", "program": "our DFT code", "energy_above_hull_meV_per_atom": 0, "magnetic_order": "none"}, "notes_on_the_results": {"notes": ["Aligned by the mean electrostatic potential, HSE06's valence-band top lies 0.84 eV below r²SCAN's, and its conduction-band bottom 0.29 eV above r²SCAN's, whose gap is 3.46 eV with the supercell's settings. These values leave out spin–orbit coupling, which hardly changes the ground state's gap. Unless it is said below, a deep level stays put while those edges move, so its depth changes by that edge's shift.", "At the level (0/−1) the hole is localised on a single O (one with 1 Sb, 1 Sn and 1 Sr neighbours). Its energy is taken from the orbital that it empties, in the distorted cell with that orbital filled, since r²SCAN would spread it out, and moves with the valence-band top from r²SCAN to HSE06. It isn't known whether the defect can turn positive, since no starting structure put a second hole into the first one's distortion.", "At a charge of −1, it has 6 O at 1.99 Å, where Te had 6 O at 1.94 Å. At a charge of 0 the defect has the localised hole. 81% of its orbital is on one O, with 8% on another O nearby. The first O's bond to Sb, of 1.99 Å, lengthens by 0.11 Å, its bond to Sn, of 2.03 Å, lengthens by 0.13 Å, and its bond to Sr, of 2.48 Å, lengthens by 0.14 Å.", "At a charge of 0 the defect can capture an electron from the conduction-band bottom, which frees 2.84 eV. The atoms then move, by 3.2 amu^½ Å in mass-weighted distance, and give 1.25 eV to phonons, so the emission peaks at 1.59 eV. Of that relaxation, 0.40 eV is the correction for the cell's size, mostly for the ions' polarisation beyond it. The motion and its forces are only those within the cell. By the forces that set off that motion, the phonons' mean energy is 50 meV, and so the Huang–Rhys factor is 25. That makes the band 0.59 eV wide at half its height in the cold, and 0.68 eV at 300 K. The two states' parabolas cross 0.51 eV up, which is the classical barrier to capture without light. Any error in HSE06's gap passes into these energies. Stiff modes rule the phonons' mean energy, so the Huang–Rhys factor is a lower bound. The electron is taken from its band's edge, though by this method it first traps itself in this crystal, by perhaps 0.21 eV, which would lower the zero-phonon line by as much. In our tests in GaN, this method's emission peaks were 0.15 to 0.9 eV too low.", "By this method a hole also traps itself in the perfect crystal, by 0.77 eV, so no more than the rest of its depth binds it to the defect.", "O₂ is taken as no richer than at 1000 K and 1 bar, and all else is at 0 K. With the Fermi level less than 1.07 eV below the conduction-band bottom its energy is below zero, so it would form until it had pushed the Fermi level back.", "Only the nearest neighbours are listed, so longer bonds may be left out. HSE06 often makes so wide a gap too narrow, by a few tenths of an eV or, in the widest, by over 2 eV, so levels may lie further from one edge or both than is given, and one just inside the true gap may be missed. The edges' error also passes into the formation energies of charged states, and of those with a shallow or localised carrier."]}, "run_times": {"this_property": ["Our DFT code, r²SCAN single point (9 atoms, 81 k-points): 8 s on 4 vCPUs (AMD EPYC).", "Our DFT code, HSE06 single point with band energies (9 atoms, 4×4×4 k-mesh, bands at 1 k-point): 14 s on 16 vCPUs (Intel Xeon).", "Our DFT code, r²SCAN single point with band energies (9 atoms, 6×6×6 k-mesh, bands at 4 k-points): 16 s on 4 vCPUs (Intel Xeon Platinum 8259CL).", "Our DFT code, r²SCAN DFPT Γ-point phonons, permittivity and Born charges with their ground state (9 atoms, 81 k-points, further k-points of its own for the field's response): 53 s on 4 vCPUs (Intel Xeon 6975P-C).", "pydefect, finite-size charge corrections, 17 runs: 2 to 3 s each on 4 vCPUs (AMD EPYC), summing to 47 s.", "Its runs, timed or not, include those on the perfect crystal, and any on an element, but not those behind its hull of competing phases."]}}